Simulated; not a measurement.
{"formula": "CaCu3Ga2Ru2O12", "space_group": "Pn-3", "property": "relaxed structure and formation energy", "method": {"name": "r²SCAN+U (U = 3 eV on Cu)", "program": "dft", "known_error": "On oxides, oxysalts and halides of mono- and divalent Cu in our tests, each left out of the fit of its elements' energies, it missed measured formation enthalpies by 0.02 eV per atom on average. Its competing phases and elements may have used any of our builds. Put on one zero, their energies agreed within 0.13 meV per atom in nine of ten, but about one magnetic run in fifty ended in another state."}, "notes": ["A learned potential took the relaxation's first steps, and DFT finished it. No distortion of lower symmetry was looked for, except any that an order of spins or orbitals brings, so the crystal may be unstable against one.", "The hull is built from a list of measured and predicted phases of these elements, in the same method. Most of those were relaxed by a learned potential and then loosely by DFT, which in a few left the potential's cell as it was.", "The energies of the metals with a U, and of O₂, F₂ and Cl₂, each have a shift that is fitted to measured formation enthalpies.", "The relaxed crystal is itself among the listed phases, one from the Materials Project.", "The calculation leaves out spin–orbit coupling, which is strong on Ru, and can change or remove the moments, and with them the order and any gap.", "r²SCAN+U can choose the wrong magnetic order, or give one to a crystal that really has none.", "Where Cu is beyond divalent, the gap and the moments can be false: r²SCAN with a U gave both to LaCuO₃, whose films are paramagnetic metals (Wang et al., arXiv:2504.07369, 2025)."], "caution": "Some of these results are doubtful; see the notes after them.", "structure": {"origin_choice": 2, "cell": {"a": 7.373}, "sites": [["Ca", "2a", 0.25, 0.25, 0.25], ["Cu", "6d", 0.25, 0.75, 0.75], ["Ga", "4b", 0, 0, 0], ["Ru", "4c", 0.5, 0.5, 0.5], ["O", "24h", 0.0548, 0.5726, 0.7516]], "relaxed_in": "r²SCAN+U (U = 3 eV on Cu)", "before_relaxation": {"source": "a calculated one from the Alexandria database", "space_group": "Pn-3", "origin_choice": 2, "cell": {"a": 7.444}, "sites": [["Ca", "2a", 0.25, 0.25, 0.25], ["Cu", "6d", 0.25, 0.75, 0.75], ["Ga", "4b", 0, 0, 0], ["Ru", "4c", 0.5, 0.5, 0.5], ["O", "24h", 0.0572, 0.5765, 0.7509]]}}, "values": {"formation_energy_eV_per_atom": -1.578, "energy_above_hull_meV_per_atom": 0, "band_gap_eV": 0.65, "gap_is_direct": false, "least_direct_gap_eV": 1.07, "density_g_per_cm3": 6.33, "volume_Å3_per_atom": 10.02, "magnetic_order": "ferrimagnetic", "kind_of_order_is_decided_in_this_method": true, "net_moment_μB_per_formula_unit": 3.0, "dimensions_of_bonding": 3, "is_polar": false, "nearest_neighbours_Å": {"Cu–O": 1.94, "Ru–O": 1.95, "Ga–O": 1.97, "Ca–O": 2.6}, "neighbours": {"Ca": "12 O at 2.60 Å [CaO₁₂ icosahedron]", "Cu": "8 O (4 at 1.94 and 4 at 2.78 Å) [CuO₄ square, angles 85 to 95°; 4 more O at 3.27 Å]", "Ga": "6 O at 1.97 Å [GaO₆ octahedron]", "Ru": "6 O at 1.95 Å [RuO₆ octahedron]", "O": "2 Cu at 1.94 and 2.78 Å, 1 Ru at 1.95 Å, 1 Ga at 1.97 Å and 1 Ca at 2.60 Å"}, "shortest_distances_of_other_pairs_Å": {"Ca–Ga": 3.19, "Ca–Ru": 3.19, "Cu–Ga": 3.19, "Cu–Ru": 3.19, "Ca–Cu": 3.69, "Cu–Cu": 3.69, "Ga–Ru": 3.69}, "lowest_mixture_of_other_formulas": [{"formula": "CaRu2O6", "space_group": "Pnma", "share_of_atoms": 0.45, "formation_energy_eV_per_atom": -1.756, "structure_is_by_analogy": true}, {"formula": "CuO", "space_group": "C2/c", "share_of_atoms": 0.3, "formation_energy_eV_per_atom": -0.813, "structure_is_from": "the Materials Project"}, {"formula": "Ga2O3", "space_group": "C2/m", "share_of_atoms": 0.25, "formation_energy_eV_per_atom": -2.176, "structure_is_from": "the Materials Project"}], "energy_above_that_mixture_meV_per_atom": 0}, "notes_on_the_results": {"notes": ["Through its 12 O, Ca shares faces with 4 Ga and 4 Ru, edges with 6 Cu, and corners with 12 Cu. Through its 8 O, Cu shares edges with 2 Ca, 4 Cu, 4 Ga and 4 Ru, and corners with 4 Ca. Through its 6 O, Ga shares faces with 2 Ca, edges with 6 Cu, and corners with 6 Ru. Through its 6 O, Ru shares faces with 2 Ca, edges with 6 Cu, and corners with 6 Ga.", "The formation energy is relative to fcc Ca, Cu's fitted energy, α-Ga, hcp Ru and O₂'s fitted energy.", "Another structure of this formula, one from the Materials Project in space group C2/m, lies 11 meV per atom above the crystal.", "Occupations of the d shells' natural orbitals, out of 1 for each spin, with U = 3 eV on Cu: Cu, majority 1.00 × 2, 0.99, 0.98, 0.97 and minority 1.00 × 3, 0.98, 0.38.", "The electrons with a U may settle in several states, and this is the lowest that a search found in this cell.", "The band gap runs from the top of the valence bands at Γ in the majority spin to the bottom of the conduction bands at Γ in the other. The least direct gap within one spin lies at Γ.", "The crystal has moments on Ru, which has no U, and in our tests on such compounds the gap in r²SCAN+U was typically a third of HSE06's."]}, "run_times": {"relaxation_and_ground_state": ["The learned potential PET-MAD, first guess at the structure, which DFT may not use (40 atoms): 13 s on 4 vCPUs (AMD EPYC).", "r²SCAN+U single point, 8 runs (40 atoms): from 16 s (32 k-points, light settings) to 43 s (32 k-points, spin-polarised, light settings) on 4 vCPUs (Intel Xeon), summing to 4.0 min.", "r²SCAN+U single point, 38 runs (spin-polarised): from 15 s to 92 s (both of those: 40 atoms, 32 k-points, light settings) on 16 vCPUs, summing to 23 min.", "r²SCAN+U search for the lowest filling of the orbitals, 2 runs (40 atoms, 2×2×2 k-mesh, spin-polarised, light settings): 42 s to 1.7 min each on 4 vCPUs (Intel Xeon).", "r²SCAN+U relaxation, 2 runs (40 atoms, 54 k-points, spin-polarised, 5 steps): 37 to 46 s each on 16 vCPUs (Intel Xeon).", "r²SCAN+U single point with band energies, 2 runs (40 atoms, 5×5×5 k-mesh, spin-polarised): 29 s (bands at 2 k-points) and 63 s (bands at 32 k-points) on 16 vCPUs (Intel Xeon).", "Together these used 7.4 vCPU-hours."]}}